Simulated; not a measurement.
{"formula": "Mg2V2O7", "space_group": "P2_1/c", "property": "effective masses", "method": {"name": "r²SCAN without spin–orbit coupling or phonons, as the bare bands' conductivity masses, averaged over each edge's carriers at 300 K", "program": "The DFT code and BoltzTraP2 26.3.1"}, "notes": ["A carrier's mass is the harmonic mean over directions.", "The distance to the next band is the least at one k-point, among the states within 0.1 eV of the edge.", "A density-of-states mass gives the effective density of states at 300 K, and can lie under the conductivity mass where a band isn't parabolic.", "Values are capped at 50 mₑ. A heavier mass is only rough, and the interpolation's noise can make it far too light.", "Coordinates of k are in the reciprocal axes of the conventional cell.", "The remaining notes are on the crystal's structure and ground state.", "In our tests on thirteen oxides of pentavalent V, the gap in r²SCAN was from 13% narrower than the measured one to 30% wider, and more often wider."], "caution": "Some of these results are doubtful; see the notes after them.", "structure": {"cell": {"a": 6.602, "b": 8.388, "c": 9.457, "beta": 100.71}, "sites": [["Mg", "4e", 0.1469, 0.1215, 0.4637], ["Mg", "4e", 0.3077, 0.1105, 0.1811], ["V", "4e", 0.1931, 0.02, 0.8143], ["V", "4e", 0.3595, 0.7419, 0.0308], ["O", "4e", 0.0288, 0.0781, 0.2472], ["O", "4e", 0.149, 0.6216, 0.9956], ["O", "4e", 0.1718, 0.1309, 0.9598], ["O", "4e", 0.2519, 0.1406, 0.6845], ["O", "4e", 0.3226, 0.6278, 0.652], ["O", "4e", 0.3917, 0.6297, 0.3767], ["O", "4e", 0.4295, 0.1307, 0.399]], "relaxed_in": "r²SCAN", "starting_structure": "a measured one from the Crystallography Open Database"}, "values": {"electron_mass_mₑ": 35, "electron_masses_by_direction_mₑ": {"along c": 27, "along b": 29, "normal to the bc plane": "over 50"}, "electron_density_of_states_mass_mₑ": 20, "effective_density_of_conduction_states_at_300_K_per_cm3": 2.2e+21, "conduction_bottom_at": "Γ", "distance_to_the_next_conduction_band_eV": 0.0, "hole_mass_mₑ": 6.6, "hole_masses_by_direction_mₑ": {"along b": 5.2, "along c": 6.3, "normal to the bc plane": 9.3}, "hole_density_of_states_mass_mₑ": 7.8, "effective_density_of_valence_states_at_300_K_per_cm3": 5.5e+20, "valence_top_at": "near k = (0.16, 0.03, 0.06)", "distance_to_the_next_valence_band_eV": 0.0}, "ground_state": {"method": "r²SCAN", "program": "dft", "energy_above_hull_meV_per_atom": 0, "magnetic_order": "none"}, "notes_on_the_results": {"notes": ["Electrons, whose edge lies at Γ: 26.6 mₑ along c, 29.2 along b and 72 normal to the bc plane, with a harmonic mean of 35.0. Their density-of-states mass, with all bands and valleys, is 19.7 mₑ. At the edge's own wavevector, the next band lies 0.02 eV higher. Among the states within 0.1 eV of the edge, that vertical distance falls to zero.", "A check of the slopes at some points suggests that the interpolation makes the electrons about 8% too heavy."], "on_the_method": {"known_error": "We have no test on bands as narrow as its electrons' and holes', whose masses depend strongly on the functional, and whose real carriers often hop as small polarons."}}, "run_times": {"this_property": ["r²SCAN single point with band energies, 6 runs (44 atoms, 24 k-points): from 9 s (bands at 1 k-point) to 61 s (bands at 320 k-points) on 16 vCPUs (AMD EPYC), summing to 4.3 min.", "BoltzTraP2, band interpolation and Boltzmann transport (44 atoms, 22 bands, 471 irreducible k-points): 8 s on 4 vCPUs (Intel Xeon).", "Together these used 69 vCPU-minutes."]}}